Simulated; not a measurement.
{"formula": "Ca2SnS4", "space_group": "Pnma", "property": "surface energy and band edges", "of": {"face": "(1 2 1)", "termination": "S, with S at 1.14 Å, 2 S at 1.70 Å, S at 1.93 Å, 2 Ca at 2.18 Å, SnS2 at 2.35 Å and S at 2.83 Å beneath it as cut"}, "method": {"name": "r²SCAN+rVV10 on a slab", "program": "dft"}, "notes": ["The cut isn't flat, but goes round some atoms.", "The cut breaks 11.8 Ca–S (2.81 to 2.89 Å) bonds per nm², for the two new faces together.", "The slab is bare and stoichiometric. A learned potential (PET-OMat) chose its cut and starting positions, from which r²SCAN+rVV10 relaxed it, with its middle held.", "The values leave out spin–orbit coupling.", "The remaining notes are on the crystal's structure and ground state.", "The gap in r²SCAN+rVV10 is typically 20 to 30% too narrow, by our tests."], "caution": "Some of these results are doubtful; see the notes after them.", "values": {"surface_energy_J_per_m2": null, "ionisation_energy_eV": null, "electron_affinity_eV": null}, "structure": {"cell": {"a": 13.862, "b": 8.155, "c": 6.542}, "sites": [["Ca", "4a", 0, 0, 0], ["Ca", "4c", 0.2284, 0.25, 0.4908], ["Sn", "4c", 0.4071, 0.25, 0.915], ["S", "4c", 0.0653, 0.25, 0.7393], ["S", "4c", 0.407, 0.25, 0.2766], ["S", "8d", 0.1695, 0.5212, 0.2485]], "relaxed_in": "r²SCAN+rVV10", "starting_structure": "a calculated one from the Materials Project", "slab": {"atoms": 112, "thickness_A": 13.4, "surface_cell": {"a": 15.33, "b": 15.42, "gamma": 111.2}}}, "ground_state": {"method": "r²SCAN+rVV10", "program": "dft", "energy_above_hull_meV_per_atom": 22, "magnetic_order": "none"}, "notes_on_the_results": {"notes": ["More than 3.5 Å below the face, neighbouring atoms move 1.0 Å against each other as the slab relaxes, so it may no longer be a piece of this crystal. So its figures are unreliable, and none is given as a value."], "on_the_method": {"known_error": "None applies, since it gives no value."}}, "run_times": {"this_property": ["The learned potential PET-OMat, first guess at the structure, which DFT may not use (28 atoms): 11 s on 4 vCPUs (Intel Xeon).", "The learned potential PET-OMat, screening and relaxations of candidate slabs, 3 runs (at most 128 atoms): from 2.4 min (1 face) to 12 min (13 faces) on 16 vCPUs (AMD EPYC), summing to 18 min.", "r²SCAN+rVV10 relaxation in a fixed cell, 9 runs (cell with vacuum): from 24 s (28 atoms, 6 k-points, 5 steps) to 7.7 min (168 atoms, 4 k-points, 8 steps) on 16 vCPUs (AMD EPYC), summing to 28 min.", "r²SCAN+rVV10 single point, 15 runs: from 14 s (28 atoms, 32 k-points) to 4.2 min (168 atoms, 4 k-points, cell with vacuum) on 16 vCPUs (AMD EPYC), summing to 22 min.", "r²SCAN+rVV10 single point, 3 runs (28 atoms): from 27 s to 30 s (both of those: 24 k-points) on 4 vCPUs (AMD EPYC), summing to 85 s.", "r²SCAN+rVV10 single point with band energies, 4 runs (cell with vacuum): from 98 s (56 atoms, 12 k-points, bands at 16 k-points) to 11 min (168 atoms, 4 k-points, bands at 12 k-points) on 16 vCPUs (AMD EPYC), summing to 25 min.", "r²SCAN+rVV10 single point with band energies (28 atoms, 18 k-points, bands at 1 k-point): 25 s on 4 vCPUs (AMD EPYC).", "HSE06 single point with band energies (28 atoms, 18 k-points, bands at 1 k-point): 30 s on 32 vCPUs (AMD EPYC).", "HSE06 single point, 3 runs (cell with vacuum): from 4.8 min (28 atoms, 4 k-points) to 9.0 min (56 atoms, 2 k-points) on 16 vCPUs (AMD EPYC), summing to 22 min.", "HSE06 single point (112 atoms, 1 k-point, cell with vacuum): 2.2 h on 32 vCPUs (Intel Xeon).", "Together these used 103 vCPU-hours.", "These runs were for 5 cuts of its faces together."]}}